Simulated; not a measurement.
{"formula": "Ca2BiO4", "space_group": "Fd-3m", "property": "surface energy and band edges", "of": {"face": "(1 1 0)", "termination": "half a plane of CaO2, with CaBiO2 at 1.69 Å beneath it as cut"}, "method": {"name": "r²SCAN on a slab, with HSE06 for the band edges that are marked so", "program": "dft", "known_error": "Magnets with a gap are untested, and on ten faces of other crystals ionisation energies were on average 0.8 eV too low in r²SCAN and 0.4 eV off in HSE06, and up to 1.7 and 1.1 too low."}, "notes": ["The slab was started in the crystal's magnetic order, and no other was tried at the face.", "The cut leaves half of one plane on each side, and a face that ends in a whole plane can have very different values.", "The cut breaks 12.4 Ca–O (2.35 Å) and 3.1 Bi–O (2.14 Å) bonds per nm², for the two new faces together.", "The slab's atoms weren't shaken in DFT, so any distortion that orders the orbitals at the face may have been missed. In our tests with a U on six faces whose ions have a choice of orbitals, shaking lowered two surface energies, by 12 and 23%.", "The slab is bare and stoichiometric. A learned potential (PET-OMat) chose its cut and starting positions, from which r²SCAN relaxed it, with its middle held. A reconstruction may have been missed.", "The remaining notes are on the crystal's structure and ground state.", "r²SCAN can choose the wrong magnetic order, or give one to a crystal that really has none."], "caution": "Some of these results are doubtful; see the notes after them.", "structure": {"origin_choice": 2, "cell": {"a": 9.554}, "sites": [["Ca", "16c", 0, 0, 0], ["Bi", "8b", 0.375, 0.375, 0.375], ["O", "32e", 0.2454, 0.2454, 0.2454]], "relaxed_in": "r²SCAN", "starting_structure": "a calculated one from the Open Quantum Materials Database", "slab": {"atoms": 84, "thickness_A": 20.3, "surface_cell": {"a": 6.76, "b": 9.55, "gamma": 90.0}}}, "values": {"surface_energy_J_per_m2": 0.75, "ionisation_energy_eV": 4.7, "electron_affinity_eV": 4.4, "ionisation_energy_hse06_eV": 5.17, "electron_affinity_hse06_eV": 4.14, "gap_at_face_eV": 0.3, "tensile_surface_stress_averaged_over_directions_N_per_m": 0.4, "outer_atoms_move_out_from_slab_middle_A": {"O": -0.3, "Ca": -0.2}}, "ground_state": {"method": "r²SCAN", "program": "dft", "energy_above_hull_meV_per_atom": 77, "magnetic_order": "antiferromagnetic"}, "notes_on_the_results": {"notes": ["Those differ slightly, which adds to the error of any difference between the runs, and can by itself fail a check.", "The values leave out spin–orbit coupling, which takes the crystal's gap from 0.30 to 0.30 eV, and can move both band edges.", "The remaining notes are on the crystal's structure and ground state.", "Another structure of this formula, one from Alexandria in space group Pbam, lies 35 meV per atom below the crystal.", "In r²SCAN, a gap as narrow as this crystal's is often half the real one, or less.", "By the formula's charges, its Bi has a partly filled s shell, so in the real crystal those ions may split into two valences, and have no moments. In our tests the lowest forms of BaBiO₃, SrBiO₃ and BiO₂ had two Bi sites and no moments."]}, "run_times": {"this_property": ["The learned potential PET-OMat, first guess at the structure, which DFT may not use (28 atoms): 9 s on 4 vCPUs (AMD EPYC).", "The learned potential PET-OMat, screening and relaxations of candidate slabs, 4 runs: from 1.9 min (at most 96 atoms, 1 face) to 6.7 min (at most 200 atoms, 3 faces) on 16 vCPUs (AMD EPYC), summing to 16 min.", "r²SCAN relaxation in a fixed cell, 2 runs (spin-polarised, cell with vacuum): 33 min (56 atoms, 8 k-points, 8 steps) and 1.9 h (112 atoms, 4 k-points, 14 steps) on 16 vCPUs (Intel Xeon).", "r²SCAN single point, 17 runs: from 13 s (28 atoms, 105 k-points, spin-polarised) to 18 min (84 atoms, 40 k-points, spin-polarised, cell with vacuum) on 16 vCPUs, summing to 49 min.", "r²SCAN single point (28 atoms, 105 k-points): 65 s on 4 vCPUs (Intel Xeon).", "r²SCAN relaxation in a fixed cell, 7 runs (spin-polarised, cell with vacuum): from 74 s (56 atoms, 8 k-points, 6 steps) to 18 min (168 atoms, 4 k-points, 9 steps) on 16 vCPUs, summing to 39 min.", "r²SCAN single point with band energies, 5 runs (spin-polarised): from 11 s (28 atoms, 75 k-points, bands at 1 k-point) to 8.5 min (84 atoms, 15 k-points, bands at 17 k-points, cell with vacuum) on 16 vCPUs, summing to 31 min.", "r²SCAN single point with band energies (28 atoms, 3×3×3 k-mesh, bands at 1 k-point, spin-polarised): 36 s on 4 vCPUs (Intel Xeon).", "HSE06 single point with band energies (28 atoms, 3×3×3 k-mesh, bands at 4 k-points, spin-polarised): 2.1 min on 16 vCPUs (Intel Xeon).", "HSE06 single point, 4 runs (cell with vacuum): from 94 s (56 atoms, 6 k-points) to 35 min (112 atoms, 4 k-points, spin-polarised) on 16 vCPUs, summing to 54 min.", "r²SCAN single point (84 atoms, 15 k-points, spin-polarised, cell with vacuum): 38 min on 16 vCPUs (AMD EPYC).", "Together these used 100 vCPU-hours.", "These runs were for 4 cuts of its faces together."]}}